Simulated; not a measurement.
{"formula": "NiAuAs2", "space_group": "P-3m1", "property": "electric field gradients and quadrupole couplings", "method": {"name": "r²SCAN", "program": "our DFT code", "known_error": "These runs use's own PAW data, which differ from the ground state's."}, "notes": ["The gradients are for atoms at rest. Vzz is the tensor's principal value of largest size. A coupling is the size of eQVzz/h, for the isotope's tabulated quadrupole moment Q (Stone, IAEA, INDC(NDS)-0833, 2021).", "Spin–orbit coupling is left out, which can move the gradients at and beside Au. In our tests it moved some heavy elements' by next to nothing, and Bi's in Bi₂Se₃ by over half."], "caution": "Some of these results are doubtful; see the notes after them.", "values": {"sites": {"Ni": {"Vzz_1e21_V_per_m2": -1.55, "asymmetry": 0.0, "isotope": "61Ni", "quadrupole_coupling_size_MHz": 6.08, "highest_NQR_line_MHz": 3.04}, "Au": {"Vzz_1e21_V_per_m2": -16.9, "asymmetry": 0.0, "Vzz_axis": "along c (towards a neighbouring Ni)", "isotope": "197Au", "quadrupole_coupling_size_MHz": 224, "highest_NQR_line_MHz": 112}, "As": {"Vzz_1e21_V_per_m2": 3.76, "asymmetry": 0.0, "isotope": "75As", "quadrupole_coupling_size_MHz": 28.3, "highest_NQR_line_MHz": 14.1}}}, "structure": {"cell": {"a": 3.842, "c": 5.323}, "sites": [["Ni", "1a", 0, 0, 0], ["Au", "1b", 0, 0, 0.5], ["As", "2d", "1/3", "2/3", 0.1915]], "relaxed_in": "r²SCAN", "starting_structure": "a guess, made by putting other elements into a structure that a learned potential had relaxed, and scaling its cell"}, "ground_state": {"method": "r²SCAN", "program": "our DFT code", "energy_above_hull_meV_per_atom": 129, "magnetic_order": "none"}, "notes_on_the_results": {"notes": ["By Löwdin's projections in our DFT code, Au's d orbitals hold 9.62 electrons, and dxy + dx²−y² − (dxz + dyz)/2 − dz² is +0.03, with z along the axis of Vzz. These counts move charge from anions to cations, so they compare only between sites with like neighbours, and to about 0.03 electron. A positive imbalance makes Vzz more positive, but uneven p orbitals, which aren't counted, often outweigh it.", "The gradient at Au is less sure than the known error says. Those of linear gold(I) were 11 to 38% too small, and those of square-planar gold(III) up to 1.9 mm/s off, most of all where the measured one is near zero.", "The gradient at Ni is less sure than the known error says. In our repeats of gradients over 0.3 × 10²¹ V/m² that passed our other checks, our DFT code's and VASP's sizes differed by over a quarter at 17 of 48 sites of Ni, against 4% of the sites of most other elements.", "At Ni and As, a coarser mesh of k-points may change the gradient by up to a quarter, or by 0.04 × 10²¹ V/m² where it is small."]}, "run_times": {"this_property": ["Our DFT code, r²SCAN single point with electric field gradients (4 atoms, 17,661 k-points): 3.2 min on 4 vCPUs (Intel Xeon).", "Our DFT code, r²SCAN single point with electric field gradients on a coarser k-mesh as a check (4 atoms, 6,174 k-points): 71 s on 4 vCPUs (Intel Xeon).", "Our DFT code, r²SCAN single point (4 atoms, 3,757 k-points): 27 s on 4 vCPUs (AMD EPYC).", "Together these used 19 vCPU-minutes."]}}